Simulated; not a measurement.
{"formula": "CaFeTi(PO4)3", "space_group": "R3c", "property": "phonon spectrum", "method": {"name": "harmonic phonons by finite displacements in r²SCAN+U", "program": "The DFT code for the forces and phonopy 4.13 for the interpolation, with our own scripts for the force constants and sums", "known_error": "In our tests of r²SCAN on magnetic insulators, mostly with a U, the highest optical frequency at Γ, without any longitudinal shift, was typically 1% from the measured one and at worst 35% (17 crystals), and the entropy, which lacks the spins' part, up to 22% too low (4)."}, "notes": ["The force constants are from frozen waves at 4 distinct wavevectors, on a superlattice that is at least 17 Å across.", "The LO–TO splitting is from Born charges and ε∞ found by perturbation theory with PBEsol+U, on the crystal as relaxed in PBEsol+U, with a U of 3.5 eV on Fe, so the longitudinal modes and the highest frequency are less sure than the rest.", "The optical frequencies at Γ are without the shift of the longitudinal modes.", "The sums over the modes are given whether or not the crystal survives to each temperature, and leave out anharmonicity, thermal expansion and the spins' part.", "An instability between the calculated wavevectors could be missed, as could a weak one to a uniform strain.", "The Debye temperature is that of a Debye spectrum with the same mean frequency, and can lie far from the usual one, which rests on the sound waves.", "The dispersion's lines are in the reciprocal axes of the conventional cell, and run from Γ up to the wave that doubles the primitive cell. A point with * is interpolated, which is least sure for the lowest branches, and can make a real mode imaginary. At ζ = 0 the longitudinal modes have their shift for that direction. Only the lowest and the highest modes are listed, and … stands for the rest.", "Wavevectors q are in the reciprocal axes of the conventional cell.", "The remaining notes are on the crystal's structure and ground state.", "In our tests on oxides, the gap in r²SCAN with a U missed measured ones by 0.5 eV on average, and was about as often too wide as too narrow.", "r²SCAN+U can choose the wrong magnetic order, or give one to a crystal that really has none."], "structure": {"cell": {"a": 8.578, "c": 21.729}, "sites": [["Ca", "6a", 0, 0, 0], ["Fe", "6a", 0, 0, 0.145], ["Ti", "6a", 0, 0, 0.3508], ["P", "18b", 0.043, 0.375, 0.4137], ["O", "18b", 0.0099, 0.1995, 0.6891], ["O", "18b", 0.0288, 0.1879, 0.4143], ["O", "18b", 0.1524, 0.4721, 0.4722], ["O", "18b", 0.1631, 0.4791, 0.7487]], "relaxed_in": "r²SCAN+U (U = 2.5 eV on Fe and 1.4 eV on Ti)", "starting_structure": "a calculated one from the Materials Project"}, "values": {"has_imaginary_modes": false, "highest_frequency_cm-1": 1246, "optical_frequencies_at_gamma_cm-1": [57, 77, 77, 95, 95, 120, 122, 122, 135, 135, 139, 161, 161, 162, 168, 168, 180, 180, 182, 182, 202, 202, 209, 209, 216, 217, 228, 228, 230, 240, 244, 244, 257, 257, 264, 275, 275, 287, 296, 310, 310, 310, 320, 320, 331, 331, 338, 355, 355, 372, 372, 374, 384, 422, 422, 427, 429, 430, 430, 453, 453, 457, 459, 527, 527, 536, 536, 542, 543, 547, 547, 554, 563, 563, 572, 632, 646, 646, 661, 661, 682, 923, 923, 930, 930, 965, 982, 982, 1001, 1001, 1017, 1036, 1036, 1043, 1043, 1056, 1089, 1098, 1102, 1102, 1113, 1113, 1151, 1195, 1232], "highest_longitudinal_frequency_at_gamma_cm-1": 1246, "frequencies_at_zone_boundary_cm-1": {"q = (0, 1/2, 1)": [55, 73, 80, 81, 89, 93, 104, 109, 110, 117, 119, 124, 124, 132, 135, 141, 143, 157, 162, 167, 168, 189, 192, 194, 205, 209, 213, 217, 225, 226, 232, 236, 241, 255, 260, 261, 265, 269, 270, 287, 305, 307, 310, 310, 313, 324, 324, 328, 334, 336, 347, 358, 362, 362, 382, 397, 409, 420, 426, 434, 441, 442, 449, 453, 457, 468, 522, 528, 533, 540, 542, 548, 548, 554, 556, 561, 567, 581, 644, 652, 655, 658, 662, 673, 923, 931, 931, 943, 978, 988, 996, 998, 1006, 1006, 1036, 1038, 1046, 1046, 1072, 1083, 1097, 1104, 1110, 1112, 1146, 1167, 1228, 1234], "q = (1/2, 0, 1/2)": [66, 66, 77, 77, 97, 97, 98, 98, 110, 110, 120, 120, 139, 139, 145, 145, 163, 163, 181, 181, 183, 183, 190, 190, 200, 200, 204, 204, 220, 220, 229, 229, 233, 233, 254, 254, 265, 265, 275, 275, 308, 308, 318, 318, 327, 327, 334, 334, 340, 340, 351, 351, 362, 362, 395, 395, 425, 425, 430, 430, 439, 439, 449, 449, 460, 460, 529, 529, 537, 537, 544, 544, 551, 551, 561, 561, 570, 570, 644, 644, 655, 655, 669, 669, 925, 925, 941, 941, 979, 979, 998, 998, 1009, 1009, 1039, 1039, 1046, 1046, 1085, 1085, 1094, 1094, 1108, 1108, 1167, 1167, 1225, 1225], "q = (0, 0, 3/2)": [70, 70, 70, 70, 85, 85, 103, 103, 103, 103, 136, 136, 136, 136, 139, 139, 173, 173, 173, 173, 178, 178, 195, 195, 211, 211, 218, 218, 218, 218, 237, 237, 237, 237, 265, 265, 266, 266, 266, 266, 279, 279, 317, 317, 317, 317, 321, 321, 336, 336, 336, 336, 393, 393, 393, 393, 423, 423, 441, 441, 441, 441, 442, 442, 470, 470, 536, 536, 536, 536, 542, 542, 561, 561, 561, 561, 566, 566, 652, 652, 652, 652, 670, 670, 925, 925, 925, 925, 992, 992, 992, 992, 1012, 1012, 1041, 1041, 1041, 1041, 1065, 1065, 1107, 1107, 1107, 1107, 1149, 1149, 1241, 1241]}, "dispersion_cm-1": {"(ζ, 0, 0)": {"ζ = 0": [0, 0, 0, 57, 77, 77, 95, 95, 120, 121, 122, 135, 139, 140, 161, 162, 162, 168, 168, "…", 1113, 1151, 1191, 1195, 1232], "ζ = 3/4*": [65, 66, 77, 80, 87, 88, 99, 102, 108, 116, 123, 131, 132, 138, 142, "…", 1110, 1144, 1163, 1231, 1238], "ζ = 3/2": [55, 73, 80, 81, 89, 93, 104, 109, 110, 117, 119, 124, 124, 132, 135, "…", 1112, 1146, 1167, 1228, 1234]}, "(ζ, ζ, 0)": {"ζ = 0": [0, 0, 0, 57, 77, 77, 95, 95, 120, 121, 122, 135, 139, 140, 161, 162, 162, 168, 168, "…", 1113, 1151, 1191, 1195, 1232], "ζ = 1/3*": [51, 66, 74, 79, 87, 88, 93, 99, 108, 120, 122, 127, 133, 133, 141, "…", 1111, 1157, 1171, 1223, 1230], "ζ = 1/2": [55, 73, 80, 81, 89, 93, 104, 109, 110, 117, 119, 124, 124, 132, 135, "…", 1112, 1146, 1167, 1228, 1234]}, "(0, 0, ζ)": {"ζ = 0": [0, 0, 0, 57, 77, 77, 95, 95, 120, 121, 121, 135, 135, 139, 161, 161, 162, 168, 168, 180, 180, 182, 182, 202, 202, "…", 1113, 1113, 1113, 1151, 1232, 1246], "ζ = 3/4*": [46, 46, 65, 76, 76, 90, 90, 91, 110, 125, 125, 126, 126, 139, 153, 153, 162, 168, 168, 178, 178, 183, 187, "…", 1111, 1111, 1124, 1158, 1233, 1246], "ζ = 3/2": [70, 70, 70, 70, 85, 85, 103, 103, 103, 103, 136, 136, 136, 136, 139, 139, 173, 173, 173, 173, 178, 178, 195, 195, 211, 211, 218, 218, 218, 218, 237, 237, 237, 237, 265, 265, 266, 266, 266, 266, 279, 279, 317, 317, 317, 317, "…", 1041, 1041, 1041, 1041, 1065, 1065, 1107, 1107, 1107, 1107, 1149, 1149, 1241, 1241]}}, "density_of_states": {"bin_width_cm-1": 100, "percent_of_modes": [7, 16, 16, 13, 10, 11, 6, 0, 0, 7, 9, 5, 2]}, "mean_frequency_cm-1": 486, "mean_frequency_by_element_cm-1": {"Ca": 194, "Fe": 261, "Ti": 328, "P": 646, "O": 502}, "debye_temperature_of_the_mean_frequency_K": 932, "widest_gap_cm-1": 241, "branch_groups": [{"branches": 66, "range_cm-1": [0, 471], "kinetic_energy_percent": {"O": 66}}, {"branches": 12, "range_cm-1": [522, 581], "kinetic_energy_percent": {"O": 61, "P": 33}}, {"branches": 6, "range_cm-1": [632, 682], "kinetic_energy_percent": {"O": 62, "P": 30}}, {"branches": 10, "range_cm-1": [923, 1017], "kinetic_energy_percent": {"O": 71, "P": 28}}, {"branches": 14, "range_cm-1": [1035, 1246], "kinetic_energy_percent": {"O": 72, "P": 28}}], "zero_point_energy_meV_per_atom": 90.4, "vibrational_free_energy_meV_per_atom": {"50 K": 90, "100 K": 89, "200 K": 81, "298 K": 67, "600 K": -7, "1000 K": -156}, "vibrational_entropy_J_per_K_mol_atoms": {"50 K": 1.0, "100 K": 4.0, "200 K": 10.7, "298 K": 16.5, "600 K": 29.9, "1000 K": 41.5}, "isochoric_heat_capacity_J_per_K_mol_atoms": {"50 K": 2.4, "100 K": 6.6, "200 K": 12.7, "298 K": 16.4, "600 K": 21.6, "1000 K": 23.6}, "isochoric_specific_heat_at_298_K_J_per_g_K": 0.688, "mean_on_site_force_constant_N_per_m": {"Ca": 114, "Fe": 286, "Ti": 382, "P": 994, "O": 348}, "rms_displacement_along_one_axis_at_298_K_Å": {"Ca": 0.102, "Fe": 0.071, "Ti": 0.066, "P": 0.066, "O": 0.106}, "rms_displacement_along_one_axis_at_0_K_Å": {"Ca": 0.053, "Fe": 0.039, "Ti": 0.038, "P": 0.039, "O": 0.061}, "rms_displacement_by_axis_at_298_K_Å": {"Ca": {"c": 0.067, "perpendicular to c": 0.115}, "Fe": {"c": 0.064, "perpendicular to c": 0.075}, "Ti": {"c": 0.06, "perpendicular to c": 0.068}, "P": {"c": 0.072, "perpendicular to c": 0.063}, "O": {"c": 0.103, "perpendicular to c": 0.107}}}, "ground_state": {"method": "r²SCAN+U", "program": "dft", "energy_above_hull_meV_per_atom": 0, "magnetic_order": "antiferromagnetic"}, "notes_on_the_results": {"notes": ["The zone's boundary is listed only where a wave doubles the cell. The softest mode there has 64% of its kinetic energy on O, 19% on Ca and 11% on Fe. O moves furthest.", "The forces are those of its calculated antiferromagnetic order at 0 K."]}, "run_times": {"this_property": ["r²SCAN+U single point, 164 runs (spin-polarised): from 41 s (36 atoms, 4×4×4 k-mesh) to 4.7 min (72 atoms, 32 k-points) on 16 vCPUs, summing to 4.7 h.", "PBEsol+U single point (36 atoms, 3×3×3 k-mesh, spin-polarised): 34 s on 4 vCPUs (AMD EPYC).", "PBEsol+U single point (36 atoms, 108 k-points, spin-polarised): 29 s on 16 vCPUs (AMD EPYC).", "PBEsol+U relaxation (36 atoms, 3×3×3 k-mesh, spin-polarised, 6 steps): 24 s on 16 vCPUs (AMD EPYC).", "PBEsol+U single point with band energies, 2 runs (36 atoms, 108 k-points, spin-polarised): 33 s (bands at 3 k-points) and 42 s (bands at 43 k-points) on 16 vCPUs (AMD EPYC).", "PBEsol+U DFPT permittivity and Born charges with their ground state (36 atoms, 50 k-points, further k-points of its own for the field's response, spin-polarised): 1.7 min on 16 vCPUs (AMD EPYC).", "phonopy, phonon spectrum and thermal properties from given force constants (36 atoms): 14 s on 4 vCPUs (AMD EPYC).", "phonopy, phonon density of states from given force constants (36 atoms): 6 s on 4 vCPUs (AMD EPYC).", "phonopy, phonon dispersion from given force constants (36 atoms): 3 s on 4 vCPUs (AMD EPYC).", "Together these used 76 vCPU-hours."]}}